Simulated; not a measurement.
{"material": "amorphous SiO₂/largely crystalline HfO₂ with an oxide layer of 50% La and 50% Lu, at 10.9×10¹⁴ cations/cm²", "family": "thinner and thicker dipole layers between amorphous silica and largely crystalline hafnia", "design": {"dopant": "La", "codopant": "Lu", "share": 50, "cations": 12}, "added_cations_1e14_per_cm2": {"La": 5.44, "Lu": 5.44}, "method": "Learned potentials made this structure. NEP89 quenched the two films, and PET-MAD relaxed them, and then, with every mass set to 25 u, melted the middle of the stack at 5000 K, held it at 3200 K for 4.5 ps, cooled it to 1400 K in 9 ps and then to 100 K, and relaxed it. r²SCAN at 500 eV (PAW, Γ point, dipole correction) then relaxed it for up to 12 steps, towards 0.12 eV/Å. Atoms tagged 0 stayed where the potentials put them, and those tagged 2 moved as one body. The undoped stacks' and crystalline oxides' values were calculated beforehand in the DFT code, with the same PAW files. A threshold shift is the vacuum step of a blank, which is the same stack with a layer of HfO₂, less this stack's. The blank's layer has as many cations as this one. What HSE06 adds to the blank is taken from a blank with eight. No cell was tested for whether bonds still join the silica to the hafnia.", "check_against_measurements": "At this dose the method failed its check. With La, Al and Y, mean shifts from the blank were 0.37 V off, where predicting no shift gives 0.29, though the three came out in the measured order. From the stack with no layer, which wasn't the check's zero, they were 0.20 V off. The measured values were interpolated or scaled from other doses, and the other elements and quantities are unchecked at this one. Measured with La alone, in other stacks: −55 mV for each 10¹⁴/cm² (Suarez-Segovia et al., IEEE Electron Device Letters), and −0.35 V from a cap of unknown dose (Sato et al., VLSI Symposium 2008). No measured shift was compared for Lu.", "limits": "There is no silicon channel, gate metal or fixed charge, and the layer was put at the interface by hand. The potentials have no explicit long-range electrostatics. PET-MAD's energies favour large dipoles more than r²SCAN's do, so it probably exaggerates differences between layers. The slab's free faces can set its gap. The melt's height is fixed by an assumed volume for each oxide, which the added thickness mostly repeats.", "note": "This is one small glass. Its step scatters from glass to glass by 0.6 to 1.2 V, depending on the layer, so only the mean of many is a prediction. A state's shares are as the DFT code divides it among the atoms, and another division would give other shares.", "zero_of_the_shifts": "The blank only adds HfO₂ to HfO₂, which should shift nothing, yet its vacuum step lies 0.41 ± 0.05 V from that of the stack with no layer, for an unknown cause. So the zero of these shifts is unsure by about that much, and those from the blank were mostly more negative than the measured ones.", "threshold_shift_of_all_cells_V": {"mean": -0.626, "standard_error": 0.07, "cells": 127, "mean_from_the_stack_with_no_layer": -0.213}, "r2SCAN": {"vacuum_step_hafnia_less_silica_eV": -0.588, "slab_gap_eV": 4.204, "highest_filled_state_shares": {"O": 0.87, "Si": 0.0, "Hf": 0.0, "La": 0.1, "Lu": 0.02}, "lowest_empty_state_shares": {"O": 0.46, "Si": 0.01, "Hf": 0.43, "La": 0.03, "Lu": 0.07}, "threshold_shift_V": -1.217, "largest_force_left_eV_per_angstrom": 0.107, "dopants": {"La": {"effective_coordination_number": 5.11, "oxygen_bond_angstrom": 2.412, "share_of_its_oxygens_on_Si": 0.67, "share_of_its_oxygens_on_Hf": 0.21}, "Lu": {"effective_coordination_number": 5.19, "oxygen_bond_angstrom": 2.198, "share_of_its_oxygens_on_Si": 0.37, "share_of_its_oxygens_on_Hf": 0.52}}, "Si_O_Si_bridges": 38, "oxygens_on_one_Si": 20, "O_O_bonds": 0}, "structure_from_the_learned_potentials": {"cell_angstrom": [10.5, 10.5, 31.0], "elements": "O O Si O O O O Si O O O Si O O O Si O Si Si O O O O O O O Si O Si Si O O O Si O O Si O Si O Si O O O O Si O O Si O Si O O O O Si O O Si O O Si Si O O Si Si O Si Si O O O O Hf O O O O O O O O O Hf Hf O Hf Hf O O Hf O Hf O O O Hf O Hf Hf O O O O O O Hf Hf O O O Hf Hf O O Hf O Hf O O Hf O O O Hf O O O O Hf Hf O Hf O O O Hf O O O O Hf Hf O La O Lu Lu La Lu O O La Lu La O O O O O O O O Lu O O Lu O La O O O La", "tags": "100010011000011001001011001001101010111110011001111100111000010011110011221211122212221211122112112121212221221112121211222212211112221121112121111111111111111111111111111111", "positions_angstrom": [[6.796, 8.108, 10.515], [10.329, 9.98, 5.614], [3.38, 1.358, 6.317], [6.757, 5.049, 8.511], [0.663, 9.42, 10.152], [6.169, 8.656, 5.814], [4.841, 9.188, 7.996], [2.145, 9.1, 13.85], [4.557, 4.818, 19.91], [3.032, 5.545, 5.389], [8.821, 7.913, 5.69], [7.364, 7.682, 6.357], [7.902, 3.769, 6.542], [9.17, 7.141, 9.936], [4.062, 2.345, 11.56], [0.332, 0.782, 6.432], [10.494, 8.426, 7.722], [5.018, 2.405, 10.27], [10.331, 9.633, 8.811], [9.469, 2.91, 8.538], [9.091, 4.604, 10.547], [4.723, 3.605, 9.138], [5.627, 7.4, 12.903], [5.33, 0.919, 9.654], [10.488, 4.592, 6.834], [1.016, 7.548, 5.423], [10.174, 3.568, 9.871], [3.54, 8.05, 6.051], [9.413, 3.357, 6.978], [6.471, 6.94, 11.657], [8.369, 5.654, 16.845], [0.295, 0.471, 8.036], [8.12, 7.89, 15.551], [10.304, 8.426, 6.092], [2.584, 7.592, 10.709], [1.853, 0.997, 5.997], [2.162, 9.124, 10.729], [3.566, 9.449, 14.506], [3.768, 3.169, 13.006], [1.329, 2.225, 20.958], [8.572, 3.174, 14.355], [9.912, 2.078, 6.11], [6.963, 6.157, 6.054], [5.783, 5.687, 10.831], [0.889, 4.558, 9.329], [3.625, 4.202, 6.155], [1.872, 6.428, 7.554], [2.096, 9.578, 12.299], [7.999, 8.156, 9.437], [3.103, 10.088, 9.804], [5.993, 4.485, 9.788], [3.222, 4.627, 12.67], [3.558, 1.579, 7.924], [3.666, 2.724, 5.466], [6.51, 3.101, 10.609], [4.194, 0.13, 8.768], [5.134, 2.984, 13.894], [4.324, 0.111, 5.85], [2.386, 6.914, 6.071], [5.187, 4.408, 6.522], [7.48, 7.823, 7.957], [9.256, 6.084, 11.174], [4.714, 9.126, 6.395], [2.556, 3.998, 7.378], [7.694, 4.537, 14.306], [1.07, 0.087, 16.151], [8.05, 7.231, 17.054], [10.427, 2.357, 10.847], [6.7, 4.818, 6.9], [1.29, 4.928, 7.79], [10.092, 3.717, 14.6], [8.744, 9.647, 9.307], [6.401, 5.753, 25.547], [1.151, 8.507, 23.786], [9.948, 3.082, 20.319], [1.143, 5.78, 23.595], [2.818, 2.848, 18.304], [4.507, 2.137, 20.688], [4.902, 2.044, 16.497], [4.655, 8.509, 23.774], [4.654, 0.534, 23.589], [6.402, 0.503, 25.542], [2.73, 2.336, 13.971], [2.899, 5.755, 25.541], [9.904, 9.627, 24.084], [8.15, 1.79, 25.179], [4.56, 8.25, 20.421], [8.15, 7.039, 25.176], [1.189, 0.22, 21.251], [2.866, 9.87, 22.031], [6.614, 7.691, 17.683], [4.651, 1.792, 25.173], [4.65, 3.258, 23.784], [4.542, 0.156, 21.172], [6.384, 4.703, 21.945], [9.901, 8.192, 25.611], [3.583, 8.578, 17.629], [6.328, 8.594, 19.478], [6.399, 8.195, 25.598], [4.644, 6.15, 21.382], [4.651, 7.044, 25.168], [8.617, 9.94, 12.526], [6.399, 2.944, 25.608], [8.516, 0.029, 17.483], [1.147, 3.255, 23.783], [9.898, 5.75, 25.547], [8.157, 8.504, 23.786], [9.787, 9.535, 18.729], [9.896, 4.374, 24.076], [9.898, 2.942, 25.604], [2.906, 4.607, 21.956], [9.92, 4.385, 21.997], [8.225, 5.869, 21.451], [2.898, 4.375, 24.076], [9.933, 10.007, 22.04], [2.904, 8.194, 25.598], [2.674, 8.368, 19.41], [9.904, 0.502, 25.555], [2.921, 3.429, 20.187], [2.881, 0.069, 19.743], [2.898, 2.944, 25.603], [2.904, 9.627, 24.073], [8.157, 0.528, 23.598], [4.652, 5.779, 23.591], [9.916, 6.864, 21.074], [1.149, 1.791, 25.175], [2.906, 0.503, 25.54], [8.13, 9.315, 19.994], [0.826, 5.525, 16.283], [6.382, 10.004, 21.877], [8.226, 0.3, 21.416], [6.401, 4.376, 24.078], [8.148, 3.251, 23.784], [1.148, 7.041, 25.175], [5.524, 10.456, 19.323], [8.439, 4.656, 19.9], [8.148, 5.778, 23.594], [1.079, 5.878, 21.517], [8.055, 2.232, 20.996], [1.942, 7.476, 14.068], [1.146, 0.532, 23.594], [9.864, 0.916, 19.808], [6.408, 9.627, 24.073], [8.631, 1.998, 17.512], [0.838, 9.121, 19.998], [8.508, 1.105, 11.182], [7.977, 6.423, 12.14], [3.886, 0.963, 18.035], [2.522, 6.983, 16.507], [8.43, 10.373, 14.636], [6.41, 3.428, 20.159], [7.002, 2.859, 18.191], [8.428, 2.034, 13.257], [5.888, 4.027, 16.02], [2.154, 6.302, 12.248], [1.543, 3.17, 15.945], [2.678, 6.964, 21.054], [1.02, 4.6, 19.924], [6.158, 10.206, 14.867], [0.73, 9.492, 17.264], [7.969, 2.395, 15.69], [4.279, 5.936, 15.98], [0.929, 9.85, 14.673], [9.256, 7.635, 18.086], [10.348, 5.626, 18.239], [1.668, 6.87, 18.463], [0.01, 1.328, 16.149], [4.429, 1.014, 14.776], [6.628, 6.968, 20.788], [5.456, 8.048, 15.113], [0.032, 6.145, 12.159], [2.539, 0.766, 16.309], [10.03, 3.29, 18.243], [9.519, 6.014, 14.568]]}, "structure_after_r2SCAN": {"cell_angstrom": [10.5, 10.5, 31.0], "elements": "O O Si O O O O Si O O O Si O O O Si O Si Si O O O O O O O Si O Si Si O O O Si O O Si O Si O Si O O O O Si O O Si O Si O O O O Si O O Si O O Si Si O O Si Si O Si Si O O O O Hf O O O O O O O O O Hf Hf O Hf Hf O O Hf O Hf O O O Hf O Hf Hf O O O O O O Hf Hf O O O Hf Hf O O Hf O Hf O O Hf O O O Hf O O O O Hf Hf O Hf O O O Hf O O O O Hf Hf O La O Lu Lu La Lu O O La Lu La O O O O O O O O Lu O O Lu O La O O O La", "tags": "100010011000011001001011001001101010111110011001111100111000010011110011221211122212221211122112112121212221221112121211222212211112221121112121111111111111111111111111111111", "positions_angstrom": [[6.794, 8.12, 10.491], [10.329, 9.98, 5.614], [3.38, 1.358, 6.317], [6.757, 5.049, 8.511], [0.654, 9.41, 10.141], [6.169, 8.656, 5.814], [4.841, 9.188, 7.996], [2.143, 9.256, 13.808], [4.445, 5.156, 19.7], [3.032, 5.545, 5.389], [8.821, 7.913, 5.69], [7.364, 7.682, 6.357], [7.902, 3.769, 6.542], [9.184, 7.156, 9.873], [4.032, 2.312, 11.467], [0.332, 0.782, 6.432], [10.494, 8.426, 7.722], [5.036, 2.391, 10.226], [10.331, 9.633, 8.811], [9.469, 2.91, 8.538], [9.117, 4.619, 10.536], [4.723, 3.605, 9.138], [5.629, 7.414, 12.866], [5.367, 0.912, 9.604], [10.488, 4.592, 6.834], [1.016, 7.548, 5.423], [10.198, 3.575, 9.866], [3.54, 8.05, 6.051], [9.413, 3.357, 6.978], [6.486, 6.951, 11.632], [8.265, 5.836, 16.65], [0.295, 0.471, 8.036], [8.095, 8.046, 15.332], [10.304, 8.426, 6.092], [2.659, 7.69, 10.698], [1.853, 0.997, 5.997], [2.161, 9.198, 10.716], [3.594, 9.64, 14.356], [3.744, 3.211, 12.858], [1.182, 2.541, 20.665], [8.611, 3.266, 14.217], [9.912, 2.078, 6.11], [6.963, 6.157, 6.054], [5.806, 5.682, 10.826], [0.898, 4.573, 9.322], [3.625, 4.202, 6.155], [1.872, 6.428, 7.554], [2.014, 9.696, 12.259], [8.0, 8.174, 9.424], [3.087, 10.157, 9.786], [5.997, 4.478, 9.787], [3.203, 4.666, 12.498], [3.558, 1.579, 7.924], [3.666, 2.724, 5.466], [6.522, 3.086, 10.585], [4.202, 0.136, 8.753], [5.128, 3.088, 13.712], [4.324, 0.111, 5.85], [2.386, 6.914, 6.071], [5.187, 4.408, 6.522], [7.48, 7.823, 7.957], [9.282, 6.116, 11.114], [4.714, 9.126, 6.395], [2.556, 3.998, 7.378], [7.716, 4.615, 14.114], [1.173, 0.274, 16.163], [7.991, 7.421, 16.84], [10.49, 2.37, 10.827], [6.7, 4.818, 6.9], [1.29, 4.928, 7.79], [10.124, 3.836, 14.371], [8.74, 9.661, 9.278], [6.268, 6.16, 25.315], [1.018, 8.914, 23.554], [9.804, 3.427, 20.131], [1.01, 6.187, 23.363], [2.686, 3.319, 18.069], [4.336, 2.418, 20.286], [4.889, 2.376, 16.339], [4.522, 8.916, 23.542], [4.52, 0.941, 23.357], [6.268, 0.91, 25.31], [2.715, 2.406, 13.84], [2.766, 6.162, 25.308], [9.771, 10.034, 23.852], [8.016, 2.197, 24.947], [4.422, 8.688, 20.21], [8.017, 7.446, 24.944], [1.091, 0.542, 21.012], [2.738, 10.25, 21.807], [6.559, 7.896, 17.448], [4.518, 2.199, 24.941], [4.517, 3.665, 23.552], [4.425, 0.406, 20.906], [6.254, 5.072, 21.724], [9.768, 8.599, 25.379], [3.646, 8.554, 17.396], [6.179, 8.884, 19.19], [6.266, 8.602, 25.366], [4.512, 6.509, 21.15], [4.518, 7.451, 24.936], [8.657, 9.969, 12.459], [6.266, 3.351, 25.376], [8.54, 0.119, 17.198], [1.014, 3.662, 23.551], [9.765, 6.157, 25.315], [8.024, 8.911, 23.554], [9.682, 9.692, 18.582], [9.763, 4.781, 23.844], [9.764, 3.349, 25.372], [2.773, 4.992, 21.73], [9.786, 4.786, 21.77], [8.082, 6.237, 21.22], [2.764, 4.782, 23.844], [9.798, 10.432, 21.795], [2.771, 8.601, 25.365], [2.538, 8.685, 19.074], [9.771, 0.909, 25.323], [2.766, 3.835, 19.971], [2.774, 0.328, 19.443], [2.765, 3.35, 25.371], [2.771, 10.034, 23.84], [8.023, 0.935, 23.366], [4.519, 6.186, 23.359], [9.756, 7.258, 20.883], [1.016, 2.198, 24.943], [2.772, 0.91, 25.308], [7.97, 9.581, 19.774], [0.771, 5.668, 16.073], [6.254, 10.37, 21.669], [8.079, 0.64, 21.16], [6.268, 4.782, 23.846], [8.014, 3.658, 23.552], [1.015, 7.448, 24.943], [5.475, 10.772, 19.072], [8.292, 5.005, 19.68], [8.015, 6.185, 23.362], [0.934, 6.294, 21.285], [7.946, 2.597, 20.863], [1.975, 7.624, 14.038], [1.013, 0.939, 23.362], [9.591, 1.235, 19.469], [6.274, 10.034, 23.841], [8.636, 2.112, 17.462], [0.715, 9.401, 19.888], [8.558, 1.108, 11.126], [8.011, 6.466, 12.086], [3.936, 1.536, 18.002], [2.523, 7.021, 16.329], [8.446, 10.522, 14.583], [6.32, 3.76, 19.951], [6.983, 2.948, 18.109], [8.417, 2.092, 13.161], [5.939, 4.272, 15.769], [2.194, 6.402, 12.218], [1.54, 3.348, 15.752], [2.566, 7.315, 20.756], [0.885, 4.951, 19.749], [6.17, 10.378, 14.827], [0.864, 9.723, 17.332], [8.075, 2.552, 15.605], [4.286, 6.018, 15.765], [0.981, 9.988, 14.71], [9.193, 7.833, 17.865], [10.265, 5.832, 17.997], [1.512, 7.127, 18.241], [0.102, 1.502, 16.145], [4.455, 1.175, 14.714], [6.461, 7.311, 20.54], [5.42, 8.24, 15.036], [0.071, 6.242, 12.077], [2.645, 0.953, 16.282], [9.931, 3.568, 18.089], [9.478, 6.142, 14.391]]}, "run_times": ["melt and quench of 2 cells with the learned potential PET-MAD, 64 runs (174 atoms): 2,757 to 5,370 s each on 4 vCPUs (AMD EPYC, Intel Xeon).", "r²SCAN relaxation, 128 runs (174 atoms): 119 to 1,285 s each on 16 vCPUs (AMD EPYC, Intel Xeon).", "HSE06 single point, 3 runs (174 atoms): 583 to 1,109 s each on 16 vCPUs (AMD EPYC, Intel Xeon)."]}